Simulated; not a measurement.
{"formula": "YAu4Ga", "space_group": "P2/m", "property": "Bader charges", "method": {"name": "r²SCAN, with Bader's analysis of the density", "program": "our DFT code", "known_error": "In our tests on over 100 crystals, our DFT code's and VASP's mean charges of an element differed by 0.01 e in the median, and by about 0.3 e at most, in perchlorates, where our DFT code's match a calculation with all the electrons."}, "notes": ["Sites are numbered by element in the order of the structure's list, and are given only where an element's atoms differ by 0.05 e or more.", "A Bader charge is not an oxidation state: in a salt it's usually smaller, and in an alloy it also counts how the atoms share the space.", "Our own script averages the atoms' charges, and gives any maximum of the density on a bond between two like atoms of a non-metal or metalloid to those atoms.", "Electrons between the atoms, as in an electride, count as an atom's unless the density has a maximum there.", "The values leave out spin–orbit coupling."], "structure": {"cell": {"a": 3.678, "b": 3.696, "c": 8.712, "beta": 98.44}, "sites": [["Y", "1a", 0, 0, 0], ["Au", "2m", 0.0999, 0, 0.3466], ["Au", "2n", 0.4352, 0.5, 0.8177], ["Ga", "1h", 0.5, 0.5, 0.5]], "relaxed_in": "r²SCAN", "starting_structure": "a calculated one from the Alexandria database"}, "values": {"mean_charges_e": {"Y": 1.83, "Au": -0.63, "Ga": 0.71}, "charges_of_unlike_sites_e": {"Au1": -0.47, "Au2": -0.8}, "mean_basin_volumes_Å3": {"Y": 14.2, "Au": 22.4, "Ga": 13.4}}, "ground_state": {"method": "r²SCAN", "program": "our DFT code", "energy_above_hull_meV_per_atom": 105, "magnetic_order": "none"}, "run_times": {"this_property": ["Our DFT code, r²SCAN single point with Bader charges (6 atoms, 770 k-points): 24 s on 4 vCPUs (AMD EPYC)."]}}